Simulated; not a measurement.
{"formula": "Sr2Rh4InSn3", "space_group": "P-4m2", "property": "relaxed structure and formation energy", "method": {"name": "r²SCAN", "program": "dft", "known_error": "On alloys and other crystals with few anions or none in our tests, it missed measured formation enthalpies by 0.05 eV per atom and volumes by 1.5% on average. Its competing phases and elements may have used any of our builds. Put on one zero, their energies agreed within 0.13 meV per atom in nine of ten, but about one magnetic run in fifty ended in another state."}, "notes": ["A learned potential took the relaxation's first steps, and DFT finished it. No distortion of lower symmetry was looked for, except any that an order of spins or orbitals brings, so the crystal may be unstable against one.", "The values with spin–orbit coupling rest on a further run, with no atom moved. All the others leave it out.", "The hull is built from a list of measured and predicted phases of these elements, in the same method. Most of those were relaxed by a learned potential and then loosely by DFT, which in a few left the potential's cell as it was.", "In our tests the cohesive energies of 22 transition metals missed by 0.4 eV per atom on average, and a compound carries its elements' errors in proportion.", "The states at the Fermi level are averaged over about 0.1 eV.", "A label such as Rh1 counts that element's sites, in the structure's order.", "The formation energy is relative to fcc Sr (ferromagnetic in r²SCAN, unlike the real metal; the moments lower that metal by about 8 meV per Sr atom), fcc Rh, tetragonal In and grey Sn.", "Our list of phases has no other structure of this formula, so none was compared.", "r²SCAN puts grey tin, the reference for Sn, about 0.1 eV per atom too far below white tin, the metal (against the real difference in Mehl et al., arXiv:2010.07168). So a metal's formation energy can be about 0.1 eV too high for each Sn atom, as our fit to measured intermetallics also finds, with a wide scatter. That changes its energy above the hull only where elemental Sn is a competing phase."], "structure": {"cell": {"a": 4.521, "c": 10.847}, "sites": [["Sr", "2g", 0, 0.5, 0.2442], ["Rh", "1a", 0, 0, 0], ["Rh", "1b", 0.5, 0.5, 0], ["Rh", "2g", 0, 0.5, 0.633], ["In", "1c", 0.5, 0.5, 0.5], ["Sn", "1d", 0, 0, 0.5], ["Sn", "2g", 0, 0.5, 0.8756]], "relaxed_in": "r²SCAN", "before_relaxation": {"source": "a calculated one from the Alexandria database", "space_group": "P-4m2", "cell": {"a": 4.552, "c": 10.942}, "sites": [["Sr", "2g", 0, 0.5, 0.2434], ["Rh", "1a", 0, 0, 0], ["Rh", "1b", 0.5, 0.5, 0], ["Rh", "2g", 0, 0.5, 0.6336], ["In", "1c", 0.5, 0.5, 0.5], ["Sn", "1d", 0, 0, 0.5], ["Sn", "2g", 0, 0.5, 0.875]]}}, "values": {"formation_energy_eV_per_atom": -0.664, "energy_above_hull_meV_per_atom": 0, "cohesive_energy_eV_per_atom": 4.42, "band_gap_eV": 0.0, "states_at_fermi_level_per_eV_per_atom": 0.49, "unenhanced_sommerfeld_coefficient_mJ_per_K2_per_mol_of_atoms": 1.16, "density_g_per_cm3": 7.92, "volume_Å3_per_atom": 22.17, "magnetic_order": "none", "formation_energy_with_spin_orbit_eV_per_atom": -0.662, "band_gap_with_spin_orbit_eV": 0.0, "states_at_fermi_level_with_spin_orbit_per_eV_per_atom": 0.5, "dimensions_of_bonding": 3, "is_polar": false, "nearest_neighbours_Å": {"Rh–Sn": 2.63, "Rh–In": 2.68, "Sr–Sn": 3.45}, "neighbours": {"Sr": "6 Sn (4 at 3.45 and 2 at 3.58 Å), 8 Rh (4 at 3.46 and 4 at 3.48 Å) and 2 In at 3.58 Å [1 more Sn at 4.00 Å]", "Rh1 and Rh2": "4 Sn at 2.63 Å, 4 Rh at 3.20 Å and 4 Sr at 3.48 Å", "Rh3": "3 Sn (1 at 2.63 and 2 at 2.68 Å), 2 In at 2.68 Å and 4 Sr at 3.46 Å", "In": "4 Rh at 2.68 Å, 4 Sn at 3.20 Å and 4 Sr at 3.58 Å [distorted cuboctahedron]", "Sn1": "4 Rh at 2.68 Å, 4 In at 3.20 Å and 4 Sr at 3.58 Å [distorted cuboctahedron]", "Sn2": "5 Rh at 2.63 Å and 4 Sr at 3.45 Å [1 more Sr at 4.00 Å]"}, "lowest_mixture_of_other_formulas": [{"formula": "Sr3Rh4Sn4", "space_group": "I-43m", "share_of_atoms": 0.55, "formation_energy_eV_per_atom": -0.705, "structure_is_by_analogy": true}, {"formula": "SrRh2Sn2", "space_group": "P4/nmm", "share_of_atoms": 0.25, "formation_energy_eV_per_atom": -0.679, "structure_is_from": "OQMD"}, {"formula": "RhIn", "space_group": "Pm-3m", "share_of_atoms": 0.2, "formation_energy_eV_per_atom": -0.515, "structure_is_from": "the Materials Project"}], "energy_above_that_mixture_meV_per_atom": -4}, "notes_on_the_results": {"notes": ["No lower state came from starting with parallel or opposed spins."]}, "run_times": {"relaxation_and_ground_state": ["The learned potential PET-MAD, first guess at the structure, which DFT may not use (10 atoms): 17 s on 4 vCPUs (AMD EPYC).", "r²SCAN single point, 11 runs: from 11 s (10 atoms, 144 k-points, light settings) to 36 s (20 atoms, 72 k-points, spin-polarised, light settings) on 4 vCPUs (AMD EPYC), summing to 4.0 min.", "r²SCAN single point (20 atoms, 72 k-points, spin-polarised, light settings): 23 s on 16 vCPUs (AMD EPYC).", "r²SCAN relaxation, 2 runs (10 atoms, 5 steps): 11 s (192 k-points) and 17 s (384 k-points) on 16 vCPUs (AMD EPYC).", "r²SCAN single point with band energies (10 atoms, 196 k-points, bands at 121 k-points): 17 s on 16 vCPUs (AMD EPYC).", "r²SCAN single point with density of states (10 atoms, 147 k-points, 1,176-point k-mesh for the density of states): 16 s on 16 vCPUs (AMD EPYC).", "r²SCAN+SOC single point with density of states (10 atoms, 147 k-points, 1,176-point k-mesh for the density of states): 45 s on 16 vCPUs (AMD EPYC).", "Together these used 52 vCPU-minutes."]}}